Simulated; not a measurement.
{"formula": "Sc4Ni2PdIn", "space_group": "R-3m", "property": "orbital make-up of the electronic states", "method": {"name": "r²SCAN, with Löwdin's projections of the states", "program": "our DFT code", "known_error": "In our tests on 61 crystals, our DFT code and VASP agreed within 0.05 eV on a centre and 1 point on a share nine times in ten, but another choice of orbitals often changes a share by 10 to 60% of itself, and typically moves a centre by 0.1 eV, or by 0.3 for an early metal's d and 0.7 for a metal's p."}, "notes": ["Our DFT code projects the states on free atoms' orbitals, made orthogonal by Löwdin's method, and our own script averages over energy, so counts and shares are approximate.", "A shell's centre is the mean energy of the middle 80% of its filled states, over all its element's atoms, and its marks are the means around their 10% and 90% points. Its count includes its share of the bonds, so a formally empty shell has one too.", "Energies are from the Fermi level, and states are counted down to −12 eV, or −17 for Sc 3d, In 5s and In 5p. A shell may have gaps between its marks, so its centre is a mean and needn't be a level. Weight in a distant band can pull a mark far out, and the centre too.", "Densities of states are of both spins, and are converged to about 5%, except beside narrow peaks and in dips. Those at the Fermi level are averaged over about 0.1 eV, so beside a steep edge they take in its tail.", "The rest of the states lies in shells that aren't named, such as most elements' outer s, or in no orbital, as between the atoms. Most metals' empty p shells aren't projected on, so their neighbours' counts and shares take in part of that weight.", "The d shell of Sc is wide enough to take in part of the neighbours' states, so its weight in the filled states and at the Fermi level can be too high.", "These states are calculated without spin–orbit coupling, which would split In 5p."], "values": {"filled_shells": {"Sc 3d": {"electrons_per_atom": 1.8, "centre_eV": -2.03, "lower_mark_eV": -4.3, "upper_mark_eV": -0.3}, "Ni 3d": {"electrons_per_atom": 8.9, "centre_eV": -1.76, "lower_mark_eV": -2.3, "upper_mark_eV": -0.9}, "Pd 4d": {"electrons_per_atom": 9.3, "centre_eV": -3.92, "lower_mark_eV": -4.4, "upper_mark_eV": -2.9}, "In 5s": {"electrons_per_atom": 1.2, "centre_eV": -6.24, "lower_mark_eV": -7.5, "upper_mark_eV": -3.0}, "In 5p": {"electrons_per_atom": 2.9, "centre_eV": -2.39, "lower_mark_eV": -4.6, "upper_mark_eV": -0.5}}, "states_at_the_fermi_level_per_eV_per_atom": 0.55, "mean_states_per_eV_per_atom_in_ranges_from_the_fermi_level": {"−1.5 to 0 eV": 0.7, "−0.3 to 0 eV": 0.6, "0 to 0.3 eV": 0.59, "0 to 1.5 eV": 0.91}, "shares_at_the_fermi_level_percent": {"Sc 3d": 53, "Ni 3d": 20, "In 5p": 5, "Pd 4d": 4, "In 5s": 1, "the rest": 18}, "states_at_the_fermi_level_per_eV_per_atom_of_its_element": {"Sc 3d": 0.57, "Ni 3d": 0.43, "Pd 4d": 0.17, "In 5s": 0.024, "In 5p": 0.23}}, "structure": {"cell": {"a": 4.658, "c": 22.881}, "sites": [["Sc", "6c", 0, 0, 0.1184], ["Sc", "6c", 0, 0, 0.3701], ["Ni", "6c", 0, 0, 0.2434], ["Pd", "3a", 0, 0, 0], ["In", "3b", 0, 0, 0.5]], "relaxed_in": "r²SCAN", "starting_structure": "a calculated one from the Alexandria database"}, "ground_state": {"method": "r²SCAN", "program": "our DFT code", "energy_above_hull_meV_per_atom": 75, "magnetic_order": "none"}, "notes_on_the_results": {"notes": ["Within 1.5 eV of the Fermi level the density of states, per eV and atom and averaged over about 0.1 eV, is highest (1.42) at the upper end of that range. Within 1.5 eV of the Fermi level it is lowest (0.50) at −1.25 eV."]}, "run_times": {"this_property": ["Our DFT code, r²SCAN single point with density of states (8 atoms, 9×9×9 k-mesh, 17×17×17 k-mesh for the density of states): 30 s on 16 vCPUs (AMD EPYC)."]}}